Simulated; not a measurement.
{"series": "Ions by the loss of X from Ga(PH3)X2, in the gas", "what_changes": "the ligand X", "about": "These values are gathered from the members' own records, and the series may have further members that aren't given here. A pair of members is compared in the methods that have both. The methods disagree on it if two put it in opposite orders, each by more than any stated margin, and it's otherwise too close to tell if one is within that margin. Signs are counted likewise. A percentage is null where the mean size is within the margin. Agreement between methods doesn't show that they're right.", "quantities": [{"quantity": "the threshold at 0 K of dissociative attachment, with the electron on what is lost, in eV"}, {"quantity": "the threshold at 0 K of dissociative ionisation, in eV", "methods_and_checks": ["A threshold is the least energy that an electron has to bring for the parts at rest, with no barrier or resonance calculated, and a negative one means that the step gives out energy. Single points in PySCF, in a triple-zeta basis with diffuse functions (quadruple zeta for CCSD(T)), on ωB97X-D3(BJ) structures, with a shared spin–orbit shift and, unless the value is vertical, zero-point energy. A member may never have been made. Each ion has the lowest form that any start reached. Other isomers weren't searched for, and may lie lower. The check that follows covers only the members that are marked as within it. On 16 measured thresholds of dissociative ionisation (of halomethanes, three hydrides and three carbonyls), ωB97M-V is off by a mean of 0.25 eV (2.1%), which passes the limit of 3% that was set beforehand, as do its trends."], "members": [{"member": "e⁻ + GaH2(PH3) → GaH(PH3)⁺ + H + 2 e⁻ (X = H)", "ωB97M-V": 9.19, "PBE0-D3(BJ)": 9.15, "r²SCAN-D4": 9.31, "B2GP-PLYP-D3(BJ)": 9.09, "CCSD(T)": 9.28}, {"member": "e⁻ + GaMe2(PH3) → GaMe(PH3)⁺ + CH3 + 2 e⁻ (X = Me)", "ωB97M-V": 8.49, "PBE0-D3(BJ)": 8.46, "r²SCAN-D4": 8.43, "B2GP-PLYP-D3(BJ)": 8.41, "CCSD(T)": 8.58}, {"member": "e⁻ + GaCl2(PH3) → GaCl(PH3)⁺ + Cl + 2 e⁻ (X = Cl)", "ωB97M-V": 10.63, "PBE0-D3(BJ)": 10.6, "r²SCAN-D4": 10.7, "B2GP-PLYP-D3(BJ)": 10.55, "CCSD(T)": 10.64}], "agreement": {"margin": 0.05, "all methods": {"on_each_member's_sign": {"agree": 3, "disagree": 0}, "on_each_pair's_order": {"agree": 3, "disagree": 0}}, "PBE0-D3(BJ) against ωB97M-V": {"on_each_member's_sign": {"agree": 3, "disagree": 0}, "on_each_pair's_order": {"agree": 3, "disagree": 0}, "mean_difference": -0.0333, "mean_absolute_difference_as_percent_of_the_mean_size": 0.4, "mean_absolute_difference_in_changes_between_members_as_percent_of_their_mean_size": 0.5}, "r²SCAN-D4 against ωB97M-V": {"on_each_member's_sign": {"agree": 3, "disagree": 0}, "on_each_pair's_order": {"agree": 3, "disagree": 0}, "mean_difference": 0.0433, "mean_absolute_difference_as_percent_of_the_mean_size": 0.9, "mean_absolute_difference_in_changes_between_members_as_percent_of_their_mean_size": 8.4}, "B2GP-PLYP-D3(BJ) against ωB97M-V": {"on_each_member's_sign": {"agree": 3, "disagree": 0}, "on_each_pair's_order": {"agree": 3, "disagree": 0}, "mean_difference": -0.0867, "mean_absolute_difference_as_percent_of_the_mean_size": 0.9, "mean_absolute_difference_in_changes_between_members_as_percent_of_their_mean_size": 0.9}, "CCSD(T) against ωB97M-V": {"on_each_member's_sign": {"agree": 3, "disagree": 0}, "on_each_pair's_order": {"agree": 3, "disagree": 0}, "mean_difference": 0.0633, "mean_absolute_difference_as_percent_of_the_mean_size": 0.7, "mean_absolute_difference_in_changes_between_members_as_percent_of_their_mean_size": 3.7}}}, {"quantity": "the threshold at 0 K of dissociative attachment, with the electron on what remains, in eV"}]}